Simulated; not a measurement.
{"formula": "Ba3CaPu2O9", "space_group": "P-3m1", "property": "magnetic ground state among collinear orders", "method": {"name": "r²SCAN", "program": "dft", "known_error": "On compounds of Ce, Yb and the actinides in our tests, it told rightly whether a magnet has a net moment or is an antiferromagnet in 29 of 41, and gave moments to 30 of 43 that have no magnetic order."}, "notes": ["The moments are spins alone, and a site's is that within a sphere whose radius is about 0.4 of its atom's shortest bond.", "A label such as O2 counts that element's sites, in the structure's order.", "The values with spin–orbit coupling rest on a further run, with no atom moved and the spins started along c. All the others leave it out. A small change in an actinide's spin doesn't show that the coupling matters little.", "A partly filled 5f shell has several states in r²SCAN, and a calculation can end in one that is up to 0.1 eV per atom above the lowest, with another gap and another ranking of the magnetic orders.", "The moments on plutonium are the spins alone, without the orbital moment, which opposes the spin and is usually as large or larger. The real moments on plutonium, and their order, may be quite different, or they may vanish.", "r²SCAN puts the filled 5f levels of plutonium too high and the empty ones too low, so the real gap may be much wider than r²SCAN's, as it was by 1.5 to 2 eV in our tests of three dioxides."], "caution": "Some of these results are doubtful; see the notes after them.", "values": {"magnetic_order": "antiferromagnetic", "kind_of_order_is_decided_in_this_method": true, "net_moment_μB_per_formula_unit": 0.0, "site_moments_μB": {"Pu": [2.74, -2.74], "O2": [0.06, -0.06]}, "with_spin_orbit": {"sizes_of_spin_moments_μB": {"Pu": 2.56}}, "without_it_on_the_same_k_points": {"sizes_of_spin_moments_μB": {"Pu": 2.74}}, "list_of_orders": [{"order": "spins opposed in all of the Pu–Pu pairs at 4.36 Å and none at 6.14 Å", "energy_meV_per_magnetic_atom": -13.3}, {"order": "the ground state's order (spins opposed in all of the Pu–Pu pairs at 4.36 Å and 1/3 at 6.14 Å)", "energy_meV_per_magnetic_atom": -13.1}, {"order": "spins opposed in 2/3 of the Pu–Pu pairs at 4.36 Å and 5/9 at 6.14 Å", "energy_meV_per_magnetic_atom": -8.3}, {"order": "spins opposed in 2/3 of the Pu–Pu pairs at 4.36 Å and 2/3 at 6.14 Å", "energy_meV_per_magnetic_atom": -7.7}, {"order": "parallel spins", "energy_meV_per_magnetic_atom": 0}]}, "structure": {"cell": {"a": 6.146, "c": 7.536}, "sites": [["Ba", "1a", 0, 0, 0], ["Ba", "2d", "1/3", "2/3", 0.3464], ["Ca", "1b", 0, 0, 0.5], ["Pu", "2d", "1/3", "2/3", 0.8323], ["O", "3e", 0.5, 0, 0], ["O", "6i", 0.1742, 0.8258, 0.675]], "relaxed_in": "r²SCAN", "starting_structure": "a calculated one from the Alexandria database"}, "ground_state": {"method": "r²SCAN", "program": "dft", "energy_above_hull_meV_per_atom": 17}, "notes_on_the_results": {"notes": ["By their coarse meshes of k-points, the list's energies can be several meV off.", "Spins are opposed in all of the Pu–Pu pairs at 4.36 Å and in 1/3 at 6.14 Å. The spins form alternating (001) layers, 2.5 to 5.0 Å apart. The pairs that O bridges at over 140° are Pu–O–Pu at 4.36 Å (180°), all opposed.", "This is the lowest state found from nine collinear starts. The list's distances and energies, per Pu, are from rougher runs with fewer k-points, on the structure relaxed from parallel spins. With the full k-points, and relaxed only where that promised a gain, this state lies 13.1 meV per Pu below parallel spins. Relaxing this order promised next to no gain, so its structure is the one to which the parallel start relaxed. The order that is lowest in the list has no final run to set against this one, so the pattern of the opposed spins is in doubt. The list leaves out further states, from −4.0 up."]}}